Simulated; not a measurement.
{"formula": "MgB12C2", "space_group": "Imma", "property": "point defect", "of": {"defect": "Mg vacancy"}, "method": {"name": "HSE06 supercell at one k-point, with the atoms held where r²SCAN left them after a search in PBEsol, and corrected for its size", "program": "VASP 6.6.1, with our DFT code for the band gap and the permittivities, and pydefect 0.10.1 for the correction"}, "notes": ["Charges from +2 to −2 were calculated, in a supercell of 120 atoms whose images lie 9.7 Å apart. There, at one mean-value k-point, away from Γ, VASP relaxed ten defect structures with PBEsol, and then, with r²SCAN, the best at each charge that the defect held. A relaxation stops, often at its first step in the second functional, once it is predicted to gain under 4 meV more in the first or 8 meV in the second, and that gain is counted. One that runs out of steps may have up to 50 meV left. The size correction (after Kumagai and Oba) uses a static permittivity of 10.1 to 14.4 by axis.", "The remaining notes are on the crystal's structure and ground state.", "The gap in r²SCAN is typically 20 to 30% too narrow, by our tests."], "caution": "Some of these results are doubtful; see the notes after them.", "structure": {"cell": {"a": 5.603, "b": 9.802, "c": 7.916}, "sites": [["Mg", "4e", 0, 0.25, 0.1379], ["B", "8h", 0, 0.0936, 0.6814], ["B", "8h", 0, 0.1671, 0.4794], ["B", "16j", 0.1615, 0.0641, 0.3396], ["B", "16j", 0.2396, 0.085, 0.948], ["C", "8h", 0, 0.1619, 0.871]], "relaxed_in": "r²SCAN", "starting_structure": "a calculated one from the Materials Project"}, "values": {"host_band_gap_eV": 2.94, "stable_charges": null, "transition_levels": [{"charges": "0/-2", "above_valence_band_eV": null, "below_conduction_band_eV": null}]}, "ground_state": {"method": "r²SCAN", "program": "our DFT code", "energy_above_hull_meV_per_atom": 0, "magnetic_order": "none"}, "notes_on_the_results": {"notes": ["VASP then ran HSE06 on two of the defect's structures and on the perfect cell, with the atoms held. Those are the states that were stable in r²SCAN or might become so, and the hybrid hasn't tested any other charge. The valence-band top is the perfect cell's highest level, moved by r²SCAN's step from its k-point to the true top, and the gap of 2.9 eV is HSE06's by our DFT code.", "As the Fermi level rises through the gap, the defect's charge seems to go from 0 to −2. (0/−2) isn't settled: at a charge of −1, its hole might trap itself in so polar a crystal, and no distortion that would trap it was calculated. The charge of 0 may not be stable at all, since the state at a charge of −1 may lie lower. No positive state was found to be stable in the gap.", "Counting from the valence-band top, the study from r²SCAN's energies, in the same gap, has (0/−2) unsettled at 0.31 eV. Not all of that study's levels are settled.", "At a charge of 0, its 2 nearest C (at first 2.28 Å away) move about 0.05 Å outwards, and its 12 nearest B (at first 2.58 to 2.64 Å away) move by under 0.05 Å on average. At a charge of −2, its 2 nearest C (at first 2.28 Å away) move by under 0.05 Å on average, and its 12 nearest B (at first 2.58 to 2.64 Å away) move by under 0.05 Å on average.", "At a charge of 0 a carrier has a wide orbital, which in so small a cell gains up to 0.15 eV too much by exchange with itself, so it may be bound that much less.", "These further numbers aren't settled. By HSE06's own states, at 0 and −2, (0/−2) lies 0.50 eV above the valence-band top. The energy of so spread a hole depends on the cell. At its one k-point, the perfect crystal's highest filled level lies 0.22 eV below the valence-band top, and the hole gains up to 0.15 eV by exchange with itself.", "HSE06 often makes so wide a gap too narrow, by a few tenths of an eV or, in the widest, by over 2 eV, so levels may lie further from one edge or both than is given, and one just inside the true gap may be missed."], "on_the_method": {"known_error": "This sort of defect wasn't checked systematically, but donors' levels deeper than 0.1 eV were 0.3 eV from measured ones on average, and anion vacancies' 0.5 eV."}}, "run_times": {"this_property": ["Our DFT code, r²SCAN single point (30 atoms, 45 k-points): 6 s on 4 vCPUs (AMD EPYC).", "Our DFT code, HSE06 single point with band energies (30 atoms, 45 k-points, bands at 8 k-points): 70 s on 16 vCPUs (AMD EPYC).", "Our DFT code, r²SCAN single point with band energies (30 atoms, 75 k-points, bands at 4 k-points): 7 s on 4 vCPUs (AMD EPYC).", "Our DFT code, r²SCAN DFPT Γ-point phonons, permittivity and Born charges with their ground state (30 atoms, 75 k-points, further k-points of its own for the field's response): 52 s on 16 vCPUs (AMD EPYC).", "pydefect, finite-size charge corrections, 11 runs: 2 to 4 s each on 4 vCPUs, summing to 33 s.", "Its runs, timed or not, include those on the perfect crystal, and the semilocal search for the defect's structures."]}}